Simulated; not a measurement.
{"formula": "C15H9F3O2", "space_group": "P2_1", "property": "electric field gradients and quadrupole couplings", "method": {"name": "r²SCAN+rVV10", "program": "dft", "known_error": "In our tests on 74 crystals, 83 quadrupole couplings of various elements lay typically 10% from the measured ones, and within 25% four times in five, though small ones can be far off."}, "notes": ["The gradients are for atoms at rest. Vzz is the tensor's principal value of largest size. A coupling is the size of eQVzz/h, for the isotope's tabulated quadrupole moment Q (Stone, IAEA, INDC(NDS)-0833, 2021). A site's number counts its element's sites in the structure's order.", "Our tests had no ²H. Where water or a CH₃, NH₃ or NH₄ group turns, a measured coupling is an average, and can be far smaller.", "The remaining notes are on the crystal's structure and ground state.", "In a crystal of molecules, the gap in r²SCAN+rVV10 was typically 35 to 45% narrower than by G₀W₀ in our tests."], "structure": {"cell": {"a": 4.192, "b": 11.38, "c": 12.342, "beta": 93.86}, "sites": [["C", "2a", 0.0229, 0, 0.3449], ["C", "2a", 0.0172, 0.2385, 0.3993], ["C", "2a", 0.1607, 0.5809, 0.715], ["C", "2a", 0.1691, 0.6996, 0.6901], ["C", "2a", 0.1912, 0.104, 0.9997], ["C", "2a", 0.2075, 0.0402, 0.4348], ["C", "2a", 0.2068, 0.1594, 0.4626], ["C", "2a", 0.2548, 0.0546, 0.9011], ["C", "2a", 0.2563, 0.2226, 0.0152], ["C", "2a", 0.3853, 0.1222, 0.8201], ["C", "2a", 0.3806, 0.2927, 0.9366], ["C", "2a", 0.3874, 0.6237, 0.3716], ["C", "2a", 0.4085, 0.2073, 0.5537], ["C", "2a", 0.4189, 0.065, 0.7142], ["C", "2a", 0.4474, 0.2417, 0.8386], ["H", "2a", -0.0208, 0.408, 0.6773], ["H", "2a", 0.0174, 0.3306, 0.421], ["H", "2a", 0.0909, 0.0536, 0.0636], ["H", "2a", 0.2001, 0.963, 0.8843], ["H", "2a", 0.2821, 0.5536, 0.418], ["H", "2a", 0.3181, 0.7594, 0.7393], ["H", "2a", 0.3526, 0.9773, 0.4816], ["H", "2a", 0.4206, 0.3854, 0.9521], ["H", "2a", 0.4618, 0.7962, 0.2242], ["O", "2a", 0.2896, 0.9718, 0.6899], ["O", "2a", 0.4288, 0.3119, 0.5733], ["F", "2a", 0.1386, 0.6899, 0.3239], ["F", "2a", 0.1925, 0.2722, 0.1102], ["F", "2a", 0.3409, 0.5426, 0.8027]], "relaxed_in": "r²SCAN+rVV10", "starting_structure": "a measured one from the Crystallography Open Database"}, "values": {"sites": {"C1": {"Vzz_1e21_V_per_m2": 2.5, "asymmetry": 0.22}, "C2": {"Vzz_1e21_V_per_m2": 3.6, "asymmetry": 0.15}, "C3": {"Vzz_1e21_V_per_m2": -4.79, "asymmetry": 0.65}, "C4": {"Vzz_1e21_V_per_m2": 2.55, "asymmetry": 0.26}, "C5": {"Vzz_1e21_V_per_m2": 2.29, "asymmetry": 0.27}, "C6": {"Vzz_1e21_V_per_m2": 3.61, "asymmetry": 0.16}, "C7": {"Vzz_1e21_V_per_m2": 1.84, "asymmetry": 0.64}, "C8": {"Vzz_1e21_V_per_m2": 3.45, "asymmetry": 0.07}, "C9": {"Vzz_1e21_V_per_m2": -4.7, "asymmetry": 0.59}, "C10": {"Vzz_1e21_V_per_m2": 1.84, "asymmetry": 0.6}, "C11": {"Vzz_1e21_V_per_m2": 2.25, "asymmetry": 0.24}, "C12": {"Vzz_1e21_V_per_m2": 5.22, "asymmetry": 0.14}, "C13": {"Vzz_1e21_V_per_m2": 4.47, "asymmetry": 0.23}, "C14": {"Vzz_1e21_V_per_m2": 4.54, "asymmetry": 0.15}, "C15": {"Vzz_1e21_V_per_m2": 3.57, "asymmetry": 0.15}, "H1": {"Vzz_1e21_V_per_m2": 2.88, "asymmetry": 0.06, "isotope": "2H", "quadrupole_coupling_size_MHz": 0.199, "highest_NQR_line_MHz": 0.152}, "H2": {"Vzz_1e21_V_per_m2": 2.87, "asymmetry": 0.02, "isotope": "2H", "quadrupole_coupling_size_MHz": 0.198, "highest_NQR_line_MHz": 0.15}, "H3": {"Vzz_1e21_V_per_m2": 2.89, "asymmetry": 0.07, "isotope": "2H", "quadrupole_coupling_size_MHz": 0.2, "highest_NQR_line_MHz": 0.153}, "H4": {"Vzz_1e21_V_per_m2": 2.83, "asymmetry": 0.04, "isotope": "2H", "quadrupole_coupling_size_MHz": 0.195, "highest_NQR_line_MHz": 0.149}, "H5": {"Vzz_1e21_V_per_m2": 2.61, "asymmetry": 0.1, "isotope": "2H", "quadrupole_coupling_size_MHz": 0.181, "highest_NQR_line_MHz": 0.14}, "H6": {"Vzz_1e21_V_per_m2": 2.88, "asymmetry": 0.05, "isotope": "2H", "quadrupole_coupling_size_MHz": 0.199, "highest_NQR_line_MHz": 0.152}, "H7": {"Vzz_1e21_V_per_m2": 2.82, "asymmetry": 0.07, "isotope": "2H", "quadrupole_coupling_size_MHz": 0.195, "highest_NQR_line_MHz": 0.15}, "H8": {"Vzz_1e21_V_per_m2": 2.88, "asymmetry": 0.06, "isotope": "2H", "quadrupole_coupling_size_MHz": 0.199, "highest_NQR_line_MHz": 0.153}, "H9": {"Vzz_1e21_V_per_m2": 2.81, "asymmetry": 0.07, "isotope": "2H", "quadrupole_coupling_size_MHz": 0.194, "highest_NQR_line_MHz": 0.149}, "O1": {"Vzz_1e21_V_per_m2": -17.3, "asymmetry": 0.25, "Vzz_axis": "at 90° to its shortest bond (to C)", "isotope": "17O", "quadrupole_coupling_size_MHz": 10.7, "highest_NQR_line_MHz": 3.18}, "O2": {"Vzz_1e21_V_per_m2": -16.8, "asymmetry": 0.25, "Vzz_axis": "at 89° to its shortest bond (to C)", "isotope": "17O", "quadrupole_coupling_size_MHz": 10.4, "highest_NQR_line_MHz": 3.08}, "F1": {"Vzz_1e21_V_per_m2": 29.0, "asymmetry": 0.03}, "F2": {"Vzz_1e21_V_per_m2": 27.0, "asymmetry": 0.23}, "F3": {"Vzz_1e21_V_per_m2": 26.9, "asymmetry": 0.22}}}, "ground_state": {"method": "r²SCAN+rVV10", "program": "dft", "energy_above_hull_meV_per_atom": 294, "magnetic_order": "none"}, "notes_on_the_results": {"notes": ["By Löwdin's projections, O1's p orbital along the axis of Vzz holds 1.84 electrons, and the two across it 1.44 each on average; O2's p orbital along the axis of Vzz holds 1.83 electrons, and the two across it 1.44 each on average. These counts move charge from anions to cations, so they compare only between sites with like neighbours, and to about 0.03 electron. In our tests such counts followed large changes of a gradient, but not always those of about 10%."]}, "run_times": {"this_property": ["r²SCAN+rVV10 single point with electric field gradients (58 atoms, 84 k-points): 53 s on 16 vCPUs (Intel Xeon).", "r²SCAN+rVV10 single point (58 atoms, 84 k-points): 36 s on 16 vCPUs (AMD EPYC).", "Together these used 24 vCPU-minutes."]}}